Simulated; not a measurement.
{"formula": "Ag2MnS3", "space_group": "Cc", "property": "Bader charges", "method": {"name": "r²SCAN, with Bader's analysis of the density", "program": "our DFT code", "known_error": "In our tests on over 100 crystals, our DFT code's and VASP's mean charges of an element differed by 0.01 e in the median, and by about 0.3 e at most, in perchlorates, where our DFT code's match a calculation with all the electrons."}, "notes": ["Sites are numbered by element in the order of the structure's list, and are given only where an element's atoms differ by 0.05 e or more.", "A Bader charge is not an oxidation state: in a salt it's usually smaller, and in an alloy it also counts how the atoms share the space.", "Our own script averages the atoms' charges, and gives any maximum of the density on a bond between two like atoms of a non-metal or metalloid to those atoms.", "Electrons between the atoms, as in an electride, count as an atom's unless the density has a maximum there.", "The remaining notes are on the crystal's structure and ground state.", "Without a U, r²SCAN can turn an insulating sulfide or selenide with moments into a metal, as r²SCAN did GaV₄S₈ in our tests, though most such metals had no gap in HSE06 either.", "r²SCAN can give a metal moments that are too large, or that the real one lacks, and can choose the wrong order."], "structure": {"cell": {"a": 6.693, "b": 11.978, "c": 6.797, "beta": 107.64}, "sites": [["Ag", "4a", 0, 0.0889, 0], ["Ag", "4a", 0.0183, 0.2523, 0.507], ["Mn", "4a", 0.4988, 0.0804, 0.4933], ["S", "4a", 0.1098, 0.4293, 0.3471], ["S", "4a", 0.1248, 0.2681, 0.8904], ["S", "4a", 0.153, 0.0816, 0.3835]], "relaxed_in": "r²SCAN", "starting_structure": "a calculated one from the Open Quantum Materials Database"}, "values": {"mean_charges_e": {"Ag": 0.5, "Mn": 1.25, "S": -0.75}, "charges_of_unlike_sites_e": {"S1": -0.82, "S2": -0.71, "S3": -0.7}, "mean_basin_volumes_Å3": {"Ag": 20.9, "Mn": 12.0, "S": 25.3}}, "ground_state": {"method": "r²SCAN", "program": "our DFT code", "energy_above_hull_meV_per_atom": 99, "magnetic_order": "ferromagnetic"}, "repeats": [{"of": "Bader's analysis", "report": ["The program critic2 divided VASP's r²SCAN density of our DFT code's structure among the atoms by Bader's method.", "Bader charges, in e, as each element's mean: Ag +0.49, Mn +1.24 and S −0.74.", "Where an element's atoms differ, their charges by site are: S1 −0.82, S2 −0.71 and S3 −0.70."]}], "run_times": {"this_property": ["Our DFT code, r²SCAN single point with Bader charges (12 atoms, 360 k-points, spin-polarised): 2.0 min on 16 vCPUs (AMD EPYC)."]}}